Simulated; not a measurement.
{"formula": "Ca2PtGe3", "space_group": "P6/mmm", "property": "Seebeck coefficient against doping and temperature", "of": {"carriers": "electrons"}, "method": {"name": "Boltzmann equation at a constant relaxation time, on HSE06's bands with spin–orbit coupling, as our own script fitted them to its levels and r²SCAN's", "program": "The DFT code and BoltzTraP2 26.3.1", "known_error": "In our tests on five undoped semimetals at 300 K, it had the wrong sign in two, and missed the measured coefficients by 8 to 79 μV/K, while it gave another, Fe₂VAl, a false gap of about 1 eV. In later tests with the DFT code on ScAs and WSi₂, whose bands overlap by over 1 eV, it had the right signs, and missed their small coefficients by up to 7 μV/K. Our only test on a doped crystal whose bands overlap by over 0.1 eV in r²SCAN was Cu₃SbSe₄, which is really a semiconductor, and there it missed measured coefficients by up to 370 μV/K."}, "notes": ["Each mass is that of one parabolic band with as many electrons and the same conductivity or Seebeck coefficient. Those are of the electrons alone, and count the undoped crystal's own among them. The Seebeck mass is null where no such band was found.", "The values without an axis are for grains of all orientations side by side.", "While one sign of carrier conducts, the coefficient depends on how the relaxation time changes with energy, and not on its length. The second set of values has scattering in proportion to the density of states, which in doped crystals missed measurements by more, nearly always falling short, and sometimes had the wrong sign. Among undoped semimetals it had the measured sign in CoSi, NbP, NbAs, TaAs and ScAs, but on r²SCAN's bands not in Fe₂VAl.", "Doping only moves the Fermi level in the static crystal's bands, which is crude at 10²¹ per cm³. Phonon drag and polarons are left out, and whether the crystal can be so doped or so heated isn't calculated."], "caution": "Some of these results are doubtful; see the notes after them.", "values": {"seebeck_coefficient_microvolt_per_K": null}, "structure": {"cell": {"a": 8.456, "c": 4.23}, "sites": [["Ca", "1a", 0, 0, 0], ["Ca", "3f", 0.5, 0, 0], ["Pt", "2d", "1/3", "2/3", 0.5], ["Ge", "6m", 0.1672, 0.3344, 0.5]], "relaxed_in": "r²SCAN", "starting_structure": "a calculated one from the Open Quantum Materials Database"}, "ground_state": {"method": "r²SCAN", "program": "dft", "energy_above_hull_meV_per_atom": 0, "magnetic_order": "none"}, "notes_on_the_results": {"notes": ["The interpolation puts a band edge 67 meV beyond every calculated level, which is more than our check allows. So the figures are only a guide, and aren't counted as this crystal's values.", "The bands are r²SCAN's, corrected by a fit to HSE06's own levels at 60 k-points. Near the edges the fit misses a point that is left out of it by about 15 meV, on average.", "The bands have an overlap of 2.23 eV, against an overlap of 1.78 eV in r²SCAN with spin–orbit coupling. A narrow gap or an overlap can change much with the method, and these results with it. HSE06 was made self-consistent on a thin k-mesh, which can widen a narrow gap by about 0.05 eV.", "Within 0.3 eV of their bottom, the conduction bands have minima at H (2 valleys). Valleys with a barrier of under 15 meV between them count as one.", "BoltzTraP2 interpolated the bands from 643 k-points that symmetry leaves distinct, and misses further points in and around the overlap by about 7 meV.", "If the real crystal has a gap, even HSE06 may leave it too narrow or closed, since the structure was relaxed without one, which can move the bonds that set it.", "The undoped crystal's own electrons and holes change the coefficient by 10 μV/K or more up to 10²¹ per cm³ at 300 K, up to 10²¹ at 600 K and up to 10²¹ at 900 K, and the second set's often at heavier doping and lower temperature too. Those values, of which some even have their sign reversed, hang on the overlap, and on giving electrons and holes the same relaxation time.", "The undoped values hang on the overlap, and the coefficient above all on the assumption that electrons and holes have the same relaxation time. At 900 K the two sets disagree even in its sign, so the bands alone don't settle it.", "No doping that was calculated gives the coefficient the carriers' own sign, so they have no power factor."]}, "run_times": {"this_property": ["r²SCAN+SOC single point with band energies, 12 runs (12 atoms, 250 k-points): from 20 s (bands at 6 k-points) to 58 s (bands at 84 k-points) on 16 vCPUs (AMD EPYC), summing to 9.1 min.", "Gaussian-process model of a hybrid's correction to the bands, 5 runs: 1 s each on 4 vCPUs (Intel Xeon), summing to 5 s.", "HSE06+SOC single point with band energies, 5 runs (12 atoms, 16 k-points, light settings): from 8.1 min (bands at 9 k-points) to 12 min (bands at 12 k-points) on 16 vCPUs (AMD EPYC), summing to 50 min.", "BoltzTraP2, band interpolation and Boltzmann transport (12 atoms, 14 bands, 643 irreducible k-points): 17 s on 4 vCPUs (Intel Xeon).", "BoltzTraP2, band interpolation and search for valleys (12 atoms, 14 bands, 643 irreducible k-points): 11 s on 4 vCPUs (Intel Xeon).", "Together these used 16 vCPU-hours."]}}